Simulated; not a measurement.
{"formula": "CdGaON", "space_group": "Pca2_1", "property": "point defect", "of": {"defect": "O vacancy"}, "method": {"name": "HSE06 supercell at one k-point, with the atoms held where r²SCAN left them after a search in PBEsol, and corrected for its size", "program": "VASP 6.6.1, with our DFT code for the band gap and the permittivities, and pydefect 0.10.1 for the correction", "known_error": "Seven anion vacancies' levels were 0.5 eV from measured ones on average."}, "notes": ["Charges from +2 to 0 were calculated, in a supercell of 64 atoms whose images lie 10.5 Å apart. There, at one mean-value k-point, away from Γ, VASP relaxed seven defect structures with PBEsol, and then, with r²SCAN, the best at each charge that the defect held. A relaxation stops, often at its first step in the second functional, once it is predicted to gain under 4 meV more in the first or 8 meV in the second, and that gain is counted. One that runs out of steps may have up to 50 meV left. The size correction (after Kumagai and Oba) uses a static permittivity of 10.1 to 12.8 by axis.", "The remaining notes are on the crystal's structure and ground state.", "The gap of an oxide of Zn, Cd, In or tetravalent Sn in r²SCAN is often half the real one."], "caution": "Some of these results are doubtful; see the notes after them.", "structure": {"cell": {"a": 5.803, "b": 6.92, "c": 5.347}, "sites": [["Cd", "4a", 0.0711, 0.1448, 0], ["Ga", "4a", 0.0909, 0.6051, 0.0097], ["O", "4a", 0.0479, 0.1516, 0.4268], ["N", "4a", 0.1042, 0.5937, 0.3694]], "relaxed_in": "r²SCAN", "starting_structure": "a calculated one from the Open Quantum Materials Database"}, "values": {"host_band_gap_eV": 1.65, "stable_charges": [2, 0], "further_charges_may_be_stable": true, "transition_levels": [{"charges": "+2/0", "above_valence_band_eV": 0.96, "below_conduction_band_eV": 0.69}]}, "ground_state": {"method": "r²SCAN", "program": "our DFT code", "energy_above_hull_meV_per_atom": 51, "magnetic_order": "none"}, "notes_on_the_results": {"notes": ["VASP then ran HSE06 on three of the defect's structures and on the perfect cell, with the atoms held. Those are the states that were stable in r²SCAN or might become so, and the hybrid hasn't tested any other charge. The valence-band top is the perfect cell's highest level, moved by r²SCAN's step from its k-point to the true top, and the gap of 1.7 eV is HSE06's by our DFT code.", "As the Fermi level rises through the gap, the defect's charge goes from +2 to 0. (+2/0) lies 0.96 eV above the valence-band top and 0.69 eV below the conduction-band bottom. It takes more than one electron at once (negative U), and there the charge +1 lies 0.11 eV higher. No negative state was found to be stable in the gap.", "Counting from the valence-band top, the study from r²SCAN's energies, in the same gap, has (+2/0) at 0.92 eV.", "At a charge of +2, its nearest Ga (at first 1.92 Å away) moves about 0.35 Å outwards, and its 3 nearest Cd (at first 2.20 to 2.29 Å away) move about 0.25 Å outwards. At a charge of 0, its nearest Ga (at first 1.92 Å away) moves about 0.15 Å outwards, and its 3 nearest Cd (at first 2.20 to 2.29 Å away) move about 0.3 Å inwards.", "No run was made at a negative charge, since the search stops where PBEsol shows no level of the defect's own for more electrons, so such a state isn't ruled out."]}, "run_times": {"this_property": ["Our DFT code, r²SCAN single point (16 atoms, 48 k-points): 13 s on 4 vCPUs (Intel Xeon 6975P-C).", "Our DFT code, HSE06 single point (16 atoms, 90 k-points): 99 s on 16 vCPUs (AMD EPYC).", "Our DFT code, r²SCAN single point with band energies (16 atoms, 108 k-points, bands at 4 k-points): 3 s on one H100 GPU.", "Our DFT code, r²SCAN DFPT Γ-point phonons, permittivity and Born charges with their ground state (16 atoms, 120 k-points, 1,188-point k-mesh for the density and further k-points of its own for the field's response): 8.2 min on 16 vCPUs (AMD EPYC).", "pydefect, finite-size charge corrections, 8 runs: 2 to 3 s each on 4 vCPUs, summing to 20 s.", "Its runs, timed or not, include those on the perfect crystal, and the semilocal search for the defect's structures."]}}